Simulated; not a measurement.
{"material": "monolayer PtS₂ on TiSe₂", "family": "contacts to monolayer semiconductors", "design": {"channel": "PtS2", "contact": "TiSe2", "face": null}, "system": "monolayer PtS₂ on TiSe₂", "channel": "PtS₂", "contact": "TiSe₂", "contact_structure": "1T", "contact_face": "(0001)", "method": "One unstrained sheet on a slab of the contact, relaxed in r²SCAN+rVV10 by our DFT code, with 0.1 eV of Gaussian smearing, from a structure that the learned potential PET-MAD had chosen and relaxed. The free sheet's HSE06 band edges, with spin–orbit shifts from r²SCAN in VASP, are placed by the electrostatic potential at the sheet's innermost atoms. The values are the cells' weighted mean.", "check_against_measurements": {"summary": "Against published spectra of 18 monolayers on clean conductors (such as those of Bruix et al.), hole barriers were 0.20 eV off (root mean square, and 0.64 at worst), and the change from one channel to another 0.13 eV off, while three monolayer transistors' electron barriers (Xing et al. and Liu et al.) were 0.16 to 0.63 eV under the calculated ones. The change from one contact to another is much less sure: in those spectra it was 0.23 eV off, no better than predicting no change (0.20), and in devices, mostly of thicker flakes that were calculated as one sheet, it was 0.34 eV off against 0.42, a gain that rests on one laboratory's series, with only 5 of 14 large calculated changes measured at half their size or more. One more measured contact gave no result, as its relaxation didn't settle. A later comparison, with one spectrum each of MoSSe, WSSe, PtTe₂, phosphorene, arsenene and PbI₂ (such as that of Sakano et al.), was worse: their hole barriers were 0.38 eV off (0.73 for phosphorene), and a change of channel 0.41 eV, against 0.73 for predicting none. Beyond those, only the dichalcogenides of Mo and W, PtSe₂, InSe and GaSe were compared. The other properties, the metallic compounds and most of the other contacts weren't.", "properties": {"electron barrier": {"bar": "missed, with an error of 0.23 eV in a change of contact in spectra, against 0.20 for predicting no change, though it met the bar in devices and, over all the spectra, for a change of channel", "least_change_taken_as_resolved": "0.45 eV"}, "hole barrier": {"bar": "missed, with an error of 0.23 eV in a change of contact in spectra, against 0.20 for predicting no change, though it met the bar in devices and, over all the spectra, for a change of channel", "least_change_taken_as_resolved": "0.45 eV"}}, "failed": {"a barrier's change between two contacts, against spectra": "an error in a change of 0.23 eV, against a bar of 0.40 and 0.20 for predicting no change, though it beat that against devices"}}, "limits": "This is an ideal, clean and static contact to an undoped sheet, unlike a metal that is evaporated straight onto one. The free sheet's edges are moved rigidly, which leaves out the contact's screening of the gap and the mixing of their states. Barriers read from transistors can be far lower. Only pure Fe, Co and Ni have spin, and no charge density wave is looked for, though a contact's free top layer can relax into one. The sheet can shift one thin slab's work function by up to about 0.3 eV.", "definitions": "The electron barrier is the sheet's conduction edge less the Fermi level, and the hole barrier the Fermi level less its valence edge. The spacing is between the two facing planes of atoms. The work of separation parts the two without letting either relax.", "free_sheet": {"structure": "1T", "lattice_A": [3.523, 3.523], "ionisation_energy_eV": 6.964, "electron_affinity_eV": 4.313}, "values": {"electron_barrier_eV": 1.209, "hole_barrier_eV": 1.441, "work_function_of_slab_underside_eV": 5.526, "vacuum_level_change_on_adding_sheet_eV": 0.011, "rigid_work_of_separation_J_per_m2": 0.328, "spacing_between_outer_planes_A": 2.991}, "cells": [{"contact_thickness": "2 layers", "contact_strains": [-0.006, -0.006], "area_A2": 10.75, "weight": 0.852, "values": {"electron_barrier_eV": 1.204, "hole_barrier_eV": 1.446, "work_function_of_slab_underside_eV": 5.509, "vacuum_level_change_on_adding_sheet_eV": 0.025, "rigid_work_of_separation_J_per_m2": 0.341, "spacing_between_outer_planes_A": 2.935}, "largest_force_eV_per_A": 0.022, "structure_from_learned_potential": {"cell_A": [[3.523, 0.0, 0.0], [-1.762, 3.051, 0.0], [0.0, 0.0, 28.687]], "symbols": ["Pt", "S", "S", "Se", "Ti", "Se", "Se", "Ti", "Se"], "positions_A": [[1.792, 1.03, 20.434], [1.791, 3.066, 21.687], [3.553, 2.048, 19.194], [0.018, 0.007, 16.288], [1.779, 0.999, 14.757], [0.021, 2.039, 13.222], [0.0, 0.0, 10.065], [1.762, 1.017, 8.531], [0.0, 2.034, 7.0]]}, "structure_after_dft": {"cell_A": [[3.523, 0.0, 0.0], [-1.762, 3.051, 0.0], [0.0, 0.0, 28.687]], "symbols": ["Pt", "S", "S", "Se", "Ti", "Se", "Se", "Ti", "Se"], "positions_A": [[1.786, 1.025, 20.422], [1.786, 3.059, 21.673], [3.548, 2.042, 19.183], [0.019, 0.004, 16.248], [1.775, 1.019, 14.718], [0.019, 2.039, 13.185], [0.0, 0.0, 10.114], [1.762, 1.017, 8.587], [0.0, 2.034, 7.051]]}}, {"contact_thickness": "2 layers", "contact_strains": [0.0346, 0.0346], "area_A2": 139.76, "weight": 0.148, "values": {"electron_barrier_eV": 1.238, "hole_barrier_eV": 1.412, "work_function_of_slab_underside_eV": 5.622, "vacuum_level_change_on_adding_sheet_eV": -0.068, "rigid_work_of_separation_J_per_m2": 0.251, "spacing_between_outer_planes_A": 3.314}, "largest_force_eV_per_A": 0.032, "structure_from_learned_potential": {"cell_A": [[-3.523, 12.205, 0.0], [-8.808, -9.154, 0.0], [0.0, 0.0, 28.754]], "symbols": ["Pt", "S", "S", "Pt", "S", "S", "Pt", "S", "S", "Pt", "S", "S", "Pt", "S", "S", "Pt", "S", "S", "Pt", "S", "S", "Pt", "S", "S", "Pt", "S", "S", "Pt", "S", "S", "Pt", "S", "S", "Pt", "S", "S", "Pt", "S", "S", "Se", "Se", "Se", "Se", "Se", "Se", "Se", "Se", "Se", "Se", "Se", "Se", "Ti", "Ti", "Ti", "Ti", "Ti", "Ti", "Ti", "Ti", "Ti", "Ti", "Ti", "Ti", "Se", "Se", "Se", "Se", "Se", "Se", "Se", "Se", "Se", "Se", "Se", "Se", "Se", "Se", "Se", "Se", "Se", "Se", "Se", "Se", "Se", "Se", "Se", "Se", "Ti", "Ti", "Ti", "Ti", "Ti", "Ti", "Ti", "Ti", "Ti", "Ti", "Ti", "Ti", "Se", "Se", "Se", "Se", "Se", "Se", "Se", "Se", "Se", "Se", "Se", "Se"], "positions_A": [[-14.924, -0.503, 20.446], [-14.919, 1.526, 21.715], [-13.148, 0.534, 19.238], [-16.679, 2.539, 20.467], [-16.675, 4.569, 21.732], [-14.916, 3.569, 19.224], [-18.442, 5.586, 20.484], [-18.455, 7.632, 21.715], [-16.687, 6.605, 19.225], [-13.156, 2.557, 20.482], [-13.158, 4.598, 21.731], [-11.384, 3.567, 19.245], [-14.924, 5.597, 20.476], [-14.942, 7.63, 21.732], [-13.172, 6.622, 19.226], [-16.695, 8.646, 20.467], [-16.709, 10.682, 21.722], [-14.934, 9.68, 19.248], [-11.398, 5.606, 20.466], [-11.398, 7.639, 21.716], [-9.642, 6.61, 19.196], [-13.175, 8.649, 20.485], [-13.173, 10.677, 21.754], [-11.426, 9.668, 19.24], [-14.93, 11.705, 20.502], [-14.926, 13.749, 21.752], [-13.161, 12.717, 19.283], [-7.875, 5.597, 20.445], [-7.877, 7.633, 21.687], [-6.11, 6.617, 19.196], [-9.641, 8.646, 20.447], [-9.624, 10.666, 21.723], [-7.881, 9.672, 19.197], [-11.401, 11.691, 20.503], [-11.39, 13.732, 21.753], [-9.646, 12.702, 19.247], [-13.154, 14.755, 20.501], [-13.154, 16.809, 21.72], [-11.389, 15.747, 19.237], [-0.002, -0.005, 15.951], [-1.727, 6.104, 15.949], [-2.626, 2.552, 15.972], [-3.508, -1.004, 15.973], [-4.39, -4.57, 15.999], [-4.381, 8.631, 15.96], [-5.266, 5.09, 15.973], [-6.154, 1.554, 15.952], [-7.018, -2.006, 15.961], [-7.916, -5.588, 15.973], [-8.819, 4.078, 15.961], [-9.679, 0.518, 15.917], [-2.03, 0.478, 14.489], [-3.774, 6.573, 14.482], [-4.657, 3.03, 14.497], [-5.535, -0.518, 14.489], [-6.42, -4.097, 14.505], [-2.913, -3.095, 14.505], [-7.311, 5.556, 14.505], [-8.2, 2.024, 14.476], [-9.045, -1.548, 14.476], [-1.135, 4.046, 14.492], [-7.332, -7.656, 14.477], [-2.927, 10.129, 14.469], [-1.469, -1.528, 13.012], [-3.212, 4.579, 13.008], [-4.095, 1.029, 13.007], [-4.969, -2.541, 13.026], [-5.858, -6.088, 13.024], [-5.866, 7.12, 13.025], [-6.739, 3.581, 13.013], [-7.609, 0.011, 13.004], [-8.485, -3.558, 13.013], [-0.579, 2.042, 13.007], [-10.27, 2.556, 13.003], [-2.337, 8.132, 13.003], [0.0, 0.0, 9.954], [-1.762, 6.102, 9.954], [-2.642, 2.543, 9.954], [-3.523, -1.017, 9.954], [-4.404, -4.577, 9.954], [-4.404, 8.645, 9.954], [-5.285, 5.085, 9.954], [-6.166, 1.526, 9.954], [-7.047, -2.034, 9.954], [-7.927, -5.594, 9.954], [-8.808, 4.068, 9.954], [-9.689, 0.508, 9.954], [-2.055, 0.508, 8.474], [-3.817, 6.611, 8.474], [-4.698, 3.051, 8.474], [-5.578, -0.508, 8.474], [-6.459, -4.068, 8.474], [-2.936, -3.051, 8.474], [-7.34, 5.594, 8.474], [-8.221, 2.034, 8.474], [-9.102, -1.526, 8.474], [-1.174, 4.068, 8.474], [-7.34, -7.628, 8.474], [-2.936, 10.171, 8.474], [-1.468, -1.526, 7.0], [-3.23, 4.577, 7.0], [-4.11, 1.017, 7.0], [-4.991, -2.543, 7.0], [-5.872, -6.102, 7.0], [-5.872, 7.12, 7.0], [-6.753, 3.56, 7.0], [-7.634, 0.0, 7.0], [-8.515, -3.56, 7.0], [-0.587, 2.034, 7.0], [-10.276, 2.543, 7.0], [-2.349, 8.137, 7.0]]}, "structure_after_dft": {"cell_A": [[-3.523, 12.205, 0.0], [-8.808, -9.154, 0.0], [0.0, 0.0, 28.754]], "symbols": ["Pt", "S", "S", "Pt", "S", "S", "Pt", "S", "S", "Pt", "S", "S", "Pt", "S", "S", "Pt", "S", "S", "Pt", "S", "S", "Pt", "S", "S", "Pt", "S", "S", "Pt", "S", "S", "Pt", "S", "S", "Pt", "S", "S", "Pt", "S", "S", "Se", "Se", "Se", "Se", "Se", "Se", "Se", "Se", "Se", "Se", "Se", "Se", "Ti", "Ti", "Ti", "Ti", "Ti", "Ti", "Ti", "Ti", "Ti", "Ti", "Ti", "Ti", "Se", "Se", "Se", "Se", "Se", "Se", "Se", "Se", "Se", "Se", "Se", "Se", "Se", "Se", "Se", "Se", "Se", "Se", "Se", "Se", "Se", "Se", "Se", "Se", "Ti", "Ti", "Ti", "Ti", "Ti", "Ti", "Ti", "Ti", "Ti", "Ti", "Ti", "Ti", "Se", "Se", "Se", "Se", "Se", "Se", "Se", "Se", "Se", "Se", "Se", "Se"], "positions_A": [[-14.925, -0.503, 20.472], [-14.92, 1.525, 21.733], [-13.152, 0.529, 19.255], [-16.681, 2.539, 20.488], [-16.677, 4.57, 21.745], [-14.918, 3.565, 19.242], [-18.444, 5.588, 20.5], [-18.453, 7.63, 21.732], [-16.688, 6.605, 19.242], [-13.157, 2.554, 20.5], [-13.159, 4.593, 21.744], [-11.386, 3.566, 19.26], [-14.925, 5.596, 20.492], [-14.94, 7.628, 21.744], [-13.17, 6.62, 19.243], [-16.694, 8.646, 20.486], [-16.705, 10.68, 21.738], [-14.934, 9.678, 19.262], [-11.399, 5.604, 20.487], [-11.401, 7.635, 21.734], [-9.642, 6.61, 19.223], [-13.174, 8.649, 20.502], [-13.172, 10.676, 21.764], [-11.423, 9.665, 19.259], [-14.93, 11.704, 20.517], [-14.926, 13.745, 21.762], [-13.162, 12.716, 19.292], [-7.876, 5.597, 20.471], [-7.878, 7.63, 21.712], [-6.112, 6.616, 19.222], [-9.641, 8.646, 20.474], [-9.628, 10.667, 21.74], [-7.882, 9.668, 19.224], [-11.402, 11.692, 20.519], [-11.392, 13.731, 21.763], [-9.646, 12.7, 19.263], [-13.156, 14.754, 20.515], [-13.156, 16.803, 21.737], [-11.391, 15.75, 19.254], [-0.016, -0.016, 15.932], [-1.738, 6.091, 15.92], [-2.633, 2.55, 15.944], [-3.519, -1.022, 15.945], [-4.394, -4.569, 15.966], [-4.366, 8.621, 15.934], [-5.284, 5.082, 15.954], [-6.143, 1.534, 15.926], [-7.039, -2.018, 15.933], [-7.898, -5.603, 15.953], [-8.822, 4.058, 15.928], [-9.683, 0.514, 15.893], [-1.971, 0.47, 14.463], [-3.803, 6.65, 14.454], [-4.692, 3.003, 14.464], [-5.565, -0.445, 14.458], [-6.447, -4.116, 14.474], [-3.015, -3.04, 14.485], [-7.252, 5.557, 14.481], [-8.314, 2.065, 14.447], [-8.996, -1.561, 14.444], [-1.252, 4.085, 14.469], [-7.346, -7.57, 14.46], [-2.942, 10.112, 14.44], [-1.471, -1.523, 12.987], [-3.209, 4.566, 12.981], [-4.121, 1.026, 12.98], [-4.964, -2.553, 12.995], [-5.885, -6.089, 12.993], [-5.872, 7.107, 13.001], [-6.743, 3.583, 12.99], [-7.616, -0.004, 12.978], [-8.493, -3.56, 12.988], [-0.582, 2.027, 12.99], [-10.268, 2.547, 12.972], [-2.366, 8.131, 12.97], [0.0, 0.0, 9.954], [-1.762, 6.102, 9.954], [-2.642, 2.543, 9.954], [-3.523, -1.017, 9.954], [-4.404, -4.577, 9.954], [-4.404, 8.645, 9.954], [-5.285, 5.085, 9.954], [-6.166, 1.526, 9.954], [-7.047, -2.034, 9.954], [-7.927, -5.594, 9.954], [-8.808, 4.068, 9.954], [-9.689, 0.508, 9.954], [-2.055, 0.508, 8.485], [-3.817, 6.611, 8.485], [-4.698, 3.051, 8.485], [-5.578, -0.508, 8.485], [-6.459, -4.068, 8.485], [-2.936, -3.051, 8.485], [-7.34, 5.594, 8.485], [-8.221, 2.034, 8.485], [-9.102, -1.526, 8.485], [-1.174, 4.068, 8.485], [-7.34, -7.628, 8.485], [-2.936, 10.171, 8.485], [-1.468, -1.526, 7.011], [-3.23, 4.577, 7.011], [-4.11, 1.017, 7.011], [-4.991, -2.543, 7.011], [-5.872, -6.102, 7.011], [-5.872, 7.12, 7.011], [-6.753, 3.56, 7.011], [-7.634, 0.0, 7.011], [-8.515, -3.56, 7.011], [-0.587, 2.034, 7.011], [-10.276, 2.543, 7.011], [-2.349, 8.137, 7.011]]}}], "notes_on_the_results": {"notes": ["in the second cell, the contact's top layer has distorted, by up to 0.11 Å, as in a charge density wave that fits this cell or by the sheet's pull, while the slab's bottom was held flat, so the barriers and the step in the vacuum level include any change that this makes in the contact"]}, "run_times": ["starting structure from the learned potential PET-MAD, 2 runs (9 to 111 atoms): 18 to 39 s each on 16 vCPUs (AMD EPYC, Intel Xeon).", "r²SCAN+rVV10 relaxation in our DFT code (9 atoms): 32 s on 16 vCPUs (AMD EPYC).", "r²SCAN+rVV10 single point in our DFT code (9 atoms): 21 s on 16 vCPUs (AMD EPYC).", "r²SCAN+rVV10 single points on the whole and its two parts in our DFT code (9 atoms): 22 s on 16 vCPUs (AMD EPYC).", "r²SCAN+rVV10 relaxation in our DFT code (111 atoms): 1,118 s on 60 vCPUs (Intel Xeon).", "r²SCAN+rVV10 single point in our DFT code (111 atoms): 169 s on 60 vCPUs (Intel Xeon).", "r²SCAN+rVV10 single points on the whole and its two parts in our DFT code (111 atoms): 198 s on 60 vCPUs (Intel Xeon)."]}